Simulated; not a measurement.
{"formula": "Ca6ZnIn3", "space_group": "P2_1/m", "property": "Bader charges", "method": {"name": "r²SCAN, with Bader's analysis of the density", "program": "our DFT code", "known_error": "In our tests on over 100 crystals, our DFT code's and VASP's mean charges of an element differed by 0.01 e in the median, and by about 0.3 e at most, in perchlorates, where our DFT code's match a calculation with all the electrons."}, "notes": ["Sites are numbered by element in the order of the structure's list, and are given only where an element's atoms differ by 0.05 e or more.", "A Bader charge is not an oxidation state: in a salt it's usually smaller, and in an alloy it also counts how the atoms share the space.", "Our own script averages the atoms' charges, and gives any maximum of the density on a bond between two like atoms of a non-metal or metalloid to those atoms.", "Electrons between the atoms, as in an electride, count as an atom's unless the density has a maximum there."], "values": {"mean_charges_e": {"Ca": 1.24, "Zn": -2.04, "In": -1.8}, "charges_of_unlike_sites_e": {"Ca1": 1.26, "Ca2": 1.28, "Ca3": 1.18, "Ca4": 1.21, "Ca5": 1.25, "Ca6": 1.25, "In1": -1.37, "In2": -2.38, "In3": -1.64}, "mean_basin_volumes_Å3": {"Ca": 17.3, "Zn": 45.8, "In": 48.0}}, "structure": {"cell": {"a": 9.417, "b": 5.418, "c": 12.364, "beta": 111.57}, "sites": [["Ca", "2e", 0.0231, 0.25, 0.4193], ["Ca", "2e", 0.262, 0.25, 0.0023], ["Ca", "2e", 0.3661, 0.25, 0.3538], ["Ca", "2e", 0.386, 0.25, 0.6433], ["Ca", "2e", 0.6539, 0.25, 0.1776], ["Ca", "2e", 0.8276, 0.25, 0.838], ["Zn", "2e", 0.5452, 0.25, 0.9091], ["In", "2e", 0.0871, 0.25, 0.7224], ["In", "2e", 0.7366, 0.25, 0.5285], ["In", "2e", 0.9705, 0.25, 0.1299]], "relaxed_in": "r²SCAN", "starting_structure": "a calculated one from the Alexandria database"}, "ground_state": {"method": "r²SCAN", "program": "our DFT code", "energy_above_hull_meV_per_atom": 38, "magnetic_order": "none"}, "run_times": {"this_property": ["Our DFT code, r²SCAN single point with Bader charges (20 atoms, 160 k-points): 32 s on 16 vCPUs (AMD EPYC)."]}}